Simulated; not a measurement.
{"formula": "TaNbMo4", "space_group": "Cmmm", "property": "plasma frequency and Fermi velocity", "method": {"name": "r²SCAN", "program": "The DFT code and BoltzTraP2 26.3.1", "known_error": "In our tests on 28 metals, its plasma frequencies missed the measured ones by 13% in the median and were mostly too high, most of all in the magnets Fe and FeSn, at 1.7 and 2.6 times the measured."}, "notes": ["BoltzTraP2 interpolated the bands from 891 irreducible k-points. The sums over the Fermi surface are at 300 K, without spin–orbit coupling. The plasma frequency is Drude's, unscreened. All electrons are taken to have one mean free path λ, which isn't calculated. Correlations that make electrons heavier are left out."], "values": {"plasma_frequency_eV": 6.79, "rms_fermi_velocity_1e5_m_per_s": 8.46, "resistivity_times_mean_free_path_1e-16_ohm_m2": 9.43, "lowest_plasma_frequency_eV": 6.33, "highest_plasma_frequency_eV": 7.06, "resistivity_times_mean_free_path_along_best_axis_1e-16_ohm_m2": 8.64, "resistivity_times_mean_free_path_along_worst_axis_1e-16_ohm_m2": 10.6}, "structure": {"cell": {"a": 4.509, "b": 9.629, "c": 4.514}, "sites": [["Ta", "2a", 0, 0, 0], ["Nb", "2c", 0.5, 0, 0.5], ["Mo", "4i", 0, 0.3292, 0], ["Mo", "4j", 0, 0.1705, 0.5]], "relaxed_in": "r²SCAN", "starting_structure": "a calculated one from the Alexandria database"}, "ground_state": {"method": "r²SCAN", "program": "dft", "energy_above_hull_meV_per_atom": 0, "magnetic_order": "none"}, "notes_on_the_results": {"notes": ["The plasma frequency is 7.06 eV along a, 6.97 along c and 6.33 along b, with a root mean square of 6.79. On their own k-mesh, these sums have 0.40 states per eV and atom at the Fermi level.", "The resistivity times λ is 8.64 × 10⁻¹⁶ Ω m² along a, 9.23 along c and 10.6 along b, with a harmonic mean of 9.43."]}, "run_times": {"this_property": ["r²SCAN single point with band energies (6 atoms, 480 k-points, bands at 138 k-points): 12 s on 4 vCPUs (AMD EPYC).", "r²SCAN single point with band energies, 4 runs (6 atoms, 480 k-points): from 10 s (bands at 320 k-points) to 14 s (bands at 891 k-points) on 16 vCPUs (AMD EPYC), summing to 45 s.", "BoltzTraP2, band interpolation and Boltzmann transport, 3 runs (6 atoms, 8 bands): from 15 s (360 irreducible k-points) to 22 s (891 irreducible k-points) on 4 vCPUs (AMD EPYC), summing to 55 s.", "Together these used 16 vCPU-minutes."]}}